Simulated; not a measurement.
{"material": "amorphous Mg₀.₈Y₀.₂O₁.₁ on 4H-SiC", "family": "amorphous insulators on GaN and silicon carbide", "design": {"channel": "4H-SiC", "host": "Mg", "guest": "Y", "share": 0.2, "nitrogen": 0}, "what": "one periodic stack of amorphous Mg₀.₈Y₀.₂O₁.₁ and 4H-SiC(0001), with two interfaces", "formula": "Mg40Y10C120H24O67Si120", "method": "Quenched from the melt with the learned potential PET-MAD, and partly relaxed in r²SCAN with the channel's inner planes held. The barriers use this stack's line-up, HSE06 edges for the channel, and dielectric-dependent PBE0 edges for the vibrating glass. The channel is two mirrored halves, whose backs are capped with hydrogen and face each other across a gap.", "check_against_measurements": {"summary": "Barriers for holes were compared with 18 photoemission values from three groups, mostly of simple oxides on GaN. A change of insulator within one group's values was 0.63 eV off, against 1.03 eV for predicting no change, but among the metal oxides alone it was hardly better than predicting no change. Barriers for electrons failed the same check (1.6 eV off, no better than no change), and oxynitrides, the interface's own dipole and the other properties are unchecked.", "properties": {"barrier for holes": {"bar": "missed, with an error in a change of 0.63 eV, where 0.5 was allowed and predicting no change gives 1.03", "least_change_taken_as_resolved": "0.65 eV"}}, "failed": {"barrier for electrons": "an error in a change of 1.63 eV, against a bar of 0.50 and 1.60 for predicting no change"}}, "known_limit": "Against 12 measured cases on GaN and SiC, ten of this method's conduction edges were within about 0.8 eV, as often high as low. MgO's was about 3 eV too low, and that of an oxide of Al and Ti 1.5 eV too high. So a change in the barrier for electrons between insulators was no better than predicting none.", "caveats": ["By our own rule, a cell is partly crystallised if its cations' strongest Bragg peak is over half a perfect crystal's. Glassy ones have 0.15 to 0.4 of it, and some lie between.", "The hybrid's gaps of these glasses can miss those of real films by about 2 eV either way. Silica's is 9.9 eV against a measured 8.9 (Afanas'ev and Stesmans, 2000), and MgO's barriers on GaN are 2.3 eV for holes and 0.1 for electrons, against a measured 1.2 and 2.8 (Supardan and colleagues, 2019)."], "why_null": "On GaN, this method put the conduction edge about 3 eV too low for MgO, and 1.5 eV too high for an oxide of Al and Ti, so it gives no barrier for electrons for insulators like those.", "quench_ps": 13.8, "partly_crystallised": false, "strongest_bragg_peak_of_the_cations": 0.325, "barriers_ev": {"electrons": null, "holes": 2.039}, "r2scan_gap_at_one_k_point_ev": 2.182, "largest_force_left_ev_angstrom": 0.037, "structure_from_learned_potential": {"lattice_angstrom": [[9.228, 5.328, 0.0], [-9.228, 5.328, 0.0], [0.0, 0.0, 44.979]], "sites_fractional": [["Si", 0.9994, 0.4991, 0.6092], ["Si", 0.1724, 0.834, 0.6097], ["Si", 0.0001, 0.0053, 0.6088], ["Si", 0.1673, 0.3331, 0.6099], ["Si", 0.3342, 0.6644, 0.6091], ["Si", 0.3337, 0.167, 0.6107], ["Si", 0.4994, 0.4984, 0.6097], ["Si", 0.6678, 0.8322, 0.6086], ["Si", 0.5005, 0.0019, 0.6093], ["Si", 0.6662, 0.3339, 0.6089], ["Si", 0.8293, 0.6625, 0.6088], ["Si", 0.8336, 0.1666, 0.6089], ["C", 0.1675, 0.666, 0.5956], ["C", 0.3342, 0.0014, 0.5957], ["C", 0.1682, 0.1676, 0.5955], ["C", 0.3335, 0.4985, 0.5955], ["C", 0.5005, 0.8336, 0.5957], ["C", 0.499, 0.3325, 0.5955], ["C", 0.6653, 0.665, 0.595], ["C", 0.8327, 0.9998, 0.5948], ["C", 0.6673, 0.1674, 0.5953], ["C", 0.8337, 0.4996, 0.595], ["C", 0.0009, 0.8339, 0.5972], ["C", 0.0009, 0.3332, 0.5955], ["Si", 0.1668, 0.6666, 0.5534], ["Si", 0.3334, 0.0005, 0.5534], ["Si", 0.1672, 0.1671, 0.5534], ["Si", 0.3333, 0.4995, 0.5534], ["Si", 0.5, 0.8335, 0.5534], ["Si", 0.4994, 0.333, 0.5535], ["Si", 0.666, 0.666, 0.5531], ["Si", 0.8331, 0.0001, 0.553], ["Si", 0.6667, 0.1668, 0.5533], ["Si", 0.8333, 0.4998, 0.5531], ["Si", 0.0003, 0.8335, 0.5538], ["Si", 0.0002, 0.3333, 0.5534], ["C", 0.1667, 0.5, 0.5394], ["C", 0.3333, 0.8333, 0.5394], ["C", 0.1667, 1.0, 0.5394], ["C", 0.3333, 0.3333, 0.5394], ["C", 0.5, 0.6667, 0.5394], ["C", 0.5, 0.1667, 0.5394], ["C", 0.6667, 0.5, 0.5394], ["C", 0.8333, 0.8333, 0.5394], ["C", 0.6667, 1.0, 0.5394], ["C", 0.8333, 0.3333, 0.5394], ["C", 0.0, 0.6667, 0.5394], ["C", 0.0, 0.1667, 0.5394], ["Si", 0.1667, 0.5, 0.4973], ["Si", 0.3333, 0.8333, 0.4973], ["Si", 0.1667, 1.0, 0.4973], ["Si", 0.3333, 0.3333, 0.4973], ["Si", 0.5, 0.6667, 0.4973], ["Si", 0.5, 0.1667, 0.4973], ["Si", 0.6667, 0.5, 0.4973], ["Si", 0.8333, 0.8333, 0.4973], ["Si", 0.6667, 1.0, 0.4973], ["Si", 0.8333, 0.3333, 0.4973], ["Si", 0.0, 0.6667, 0.4973], ["Si", 0.0, 0.1667, 0.4973], ["C", 0.1667, 0.6667, 0.4833], ["C", 0.3333, 0.0, 0.4833], ["C", 0.1667, 0.1667, 0.4833], ["C", 0.3333, 0.5, 0.4833], ["C", 0.5, 0.8333, 0.4833], ["C", 0.5, 0.3333, 0.4833], ["C", 0.6667, 0.6667, 0.4833], ["C", 0.8333, 0.0, 0.4833], ["C", 0.6667, 0.1667, 0.4833], ["C", 0.8333, 0.5, 0.4833], ["C", 0.0, 0.8333, 0.4833], ["C", 0.0, 0.3333, 0.4833], ["Si", 0.1667, 0.6667, 0.4413], ["Si", 0.3333, 0.0, 0.4413], ["Si", 0.1667, 0.1667, 0.4413], ["Si", 0.3333, 0.5, 0.4413], ["Si", 0.5, 0.8333, 0.4413], ["Si", 0.5, 0.3333, 0.4413], ["Si", 0.6667, 0.6667, 0.4413], ["Si", 0.8333, 0.0, 0.4413], ["Si", 0.6667, 0.1667, 0.4413], ["Si", 0.8333, 0.5, 0.4413], ["Si", 0.0, 0.8333, 0.4413], ["Si", 0.0, 0.3333, 0.4413], ["C", 1.0, 0.5, 0.4275], ["C", 0.1667, 0.8333, 0.4275], ["C", 0.0, 0.0, 0.4275], ["C", 0.1667, 0.3333, 0.4275], ["C", 0.3333, 0.6667, 0.4275], ["C", 0.3333, 0.1667, 0.4275], ["C", 0.5, 0.5, 0.4275], ["C", 0.6667, 0.8333, 0.4275], ["C", 0.5, 1.0, 0.4275], ["C", 0.6667, 0.3333, 0.4275], ["C", 0.8333, 0.6667, 0.4275], ["C", 0.8333, 0.1667, 0.4275], ["Si", 1.0, 0.5, 0.3854], ["Si", 0.1667, 0.8333, 0.3854], ["Si", 0.0, 0.0, 0.3854], ["Si", 0.1667, 0.3333, 0.3854], ["Si", 0.3333, 0.6667, 0.3854], ["Si", 0.3333, 0.1667, 0.3854], ["Si", 0.5, 0.5, 0.3854], ["Si", 0.6667, 0.8333, 0.3854], ["Si", 0.5, 1.0, 0.3854], ["Si", 0.6667, 0.3333, 0.3854], ["Si", 0.8333, 0.6667, 0.3854], ["Si", 0.8333, 0.1667, 0.3854], ["C", 0.1667, 0.6667, 0.3713], ["C", 0.3333, 0.0, 0.3713], ["C", 0.1667, 0.1667, 0.3713], ["C", 0.3333, 0.5, 0.3713], ["C", 0.5, 0.8333, 0.3713], ["C", 0.5, 0.3333, 0.3713], ["C", 0.6667, 0.6667, 0.3713], ["C", 0.8333, 0.0, 0.3713], ["C", 0.6667, 0.1667, 0.3713], ["C", 0.8333, 0.5, 0.3713], ["C", 0.0, 0.8333, 0.3713], ["C", 0.0, 0.3333, 0.3713], ["H", 0.1667, 0.6667, 0.3475], ["H", 0.3333, 0.0, 0.3475], ["H", 0.1667, 0.1667, 0.3475], ["H", 0.3333, 0.5, 0.3475], ["H", 0.5, 0.8333, 0.3475], ["H", 0.5, 0.3333, 0.3475], ["H", 0.6667, 0.6667, 0.3475], ["H", 0.8333, 0.0, 0.3475], ["H", 0.6667, 0.1667, 0.3475], ["H", 0.8333, 0.5, 0.3475], ["H", 0.0, 0.8333, 0.3475], ["H", 0.0, 0.3333, 0.3475], ["Si", 0.0046, 0.5052, 0.9993], ["Si", 0.1693, 0.8361, 0.9994], ["Si", 0.9994, 0.0069, 0.9986], ["Si", 0.1705, 0.3369, 0.9994], ["Si", 0.3367, 0.6698, 0.9999], ["Si", 0.3307, 0.1682, 0.9992], ["Si", 0.497, 0.5006, 0.9982], ["Si", 0.6722, 0.8423, 0.9995], ["Si", 0.4986, 0.0002, 0.0], ["Si", 0.6625, 0.3343, 0.999], ["Si", 0.8339, 0.6691, 0.0073], ["Si", 0.8334, 0.1743, 0.9998], ["C", 0.1692, 0.6704, 0.0139], ["C", 0.3332, 0.0029, 0.0138], ["C", 0.1664, 0.1686, 0.0138], ["C", 0.3349, 0.5031, 0.0139], ["C", 0.5026, 0.8359, 0.014], ["C", 0.4981, 0.3356, 0.0134], ["C", 0.666, 0.6694, 0.0127], ["C", 0.8354, 0.0067, 0.0139], ["C", 0.6651, 0.1695, 0.0137], ["C", 0.8335, 0.5009, 0.0132], ["C", 0.0009, 0.8378, 0.0129], ["C", 0.0024, 0.3376, 0.0135], ["Si", 0.1677, 0.6672, 0.0558], ["Si", 0.3337, 0.0007, 0.0558], ["Si", 0.1666, 0.1673, 0.0557], ["Si", 0.3332, 0.5001, 0.0558], ["Si", 0.5004, 0.834, 0.0559], ["Si", 0.4989, 0.3331, 0.0555], ["Si", 0.6656, 0.6669, 0.0563], ["Si", 0.8338, 0.002, 0.0558], ["Si", 0.6659, 0.1667, 0.0558], ["Si", 0.8333, 0.4992, 0.0564], ["Si", 0.0009, 0.8349, 0.0564], ["Si", 0.0009, 0.334, 0.0557], ["C", 0.1667, 0.5, 0.0699], ["C", 0.3333, 0.8333, 0.0699], ["C", 0.1667, 1.0, 0.0699], ["C", 0.3333, 0.3333, 0.0699], ["C", 0.5, 0.6667, 0.0699], ["C", 0.5, 0.1667, 0.0699], ["C", 0.6667, 0.5, 0.0699], ["C", 0.8333, 0.8333, 0.0699], ["C", 0.6667, 1.0, 0.0699], ["C", 0.8333, 0.3333, 0.0699], ["C", 0.0, 0.6667, 0.0699], ["C", 0.0, 0.1667, 0.0699], ["Si", 0.1667, 0.5, 0.112], ["Si", 0.3333, 0.8333, 0.112], ["Si", 0.1667, 1.0, 0.112], ["Si", 0.3333, 0.3333, 0.112], ["Si", 0.5, 0.6667, 0.112], ["Si", 0.5, 0.1667, 0.112], ["Si", 0.6667, 0.5, 0.112], ["Si", 0.8333, 0.8333, 0.112], ["Si", 0.6667, 1.0, 0.112], ["Si", 0.8333, 0.3333, 0.112], ["Si", 0.0, 0.6667, 0.112], ["Si", 0.0, 0.1667, 0.112], ["C", 0.1667, 0.6667, 0.126], ["C", 0.3333, 0.0, 0.126], ["C", 0.1667, 0.1667, 0.126], ["C", 0.3333, 0.5, 0.126], ["C", 0.5, 0.8333, 0.126], ["C", 0.5, 0.3333, 0.126], ["C", 0.6667, 0.6667, 0.126], ["C", 0.8333, 0.0, 0.126], ["C", 0.6667, 0.1667, 0.126], ["C", 0.8333, 0.5, 0.126], ["C", 0.0, 0.8333, 0.126], ["C", 0.0, 0.3333, 0.126], ["Si", 0.1667, 0.6667, 0.1679], ["Si", 0.3333, 0.0, 0.1679], ["Si", 0.1667, 0.1667, 0.1679], ["Si", 0.3333, 0.5, 0.1679], ["Si", 0.5, 0.8333, 0.1679], ["Si", 0.5, 0.3333, 0.1679], ["Si", 0.6667, 0.6667, 0.1679], ["Si", 0.8333, 0.0, 0.1679], ["Si", 0.6667, 0.1667, 0.1679], ["Si", 0.8333, 0.5, 0.1679], ["Si", 0.0, 0.8333, 0.1679], ["Si", 0.0, 0.3333, 0.1679], ["C", 1.0, 0.5, 0.1818], ["C", 0.1667, 0.8333, 0.1818], ["C", 0.0, 0.0, 0.1818], ["C", 0.1667, 0.3333, 0.1818], ["C", 0.3333, 0.6667, 0.1818], ["C", 0.3333, 0.1667, 0.1818], ["C", 0.5, 0.5, 0.1818], ["C", 0.6667, 0.8333, 0.1818], ["C", 0.5, 1.0, 0.1818], ["C", 0.6667, 0.3333, 0.1818], ["C", 0.8333, 0.6667, 0.1818], ["C", 0.8333, 0.1667, 0.1818], ["Si", 1.0, 0.5, 0.2239], ["Si", 0.1667, 0.8333, 0.2239], ["Si", 0.0, 0.0, 0.2239], ["Si", 0.1667, 0.3333, 0.2239], ["Si", 0.3333, 0.6667, 0.2239], ["Si", 0.3333, 0.1667, 0.2239], ["Si", 0.5, 0.5, 0.2239], ["Si", 0.6667, 0.8333, 0.2239], ["Si", 0.5, 1.0, 0.2239], ["Si", 0.6667, 0.3333, 0.2239], ["Si", 0.8333, 0.6667, 0.2239], ["Si", 0.8333, 0.1667, 0.2239], ["C", 0.1667, 0.6667, 0.2379], ["C", 0.3333, 0.0, 0.2379], ["C", 0.1667, 0.1667, 0.2379], ["C", 0.3333, 0.5, 0.2379], ["C", 0.5, 0.8333, 0.2379], ["C", 0.5, 0.3333, 0.2379], ["C", 0.6667, 0.6667, 0.2379], ["C", 0.8333, 0.0, 0.2379], ["C", 0.6667, 0.1667, 0.2379], ["C", 0.8333, 0.5, 0.2379], ["C", 0.0, 0.8333, 0.2379], ["C", 0.0, 0.3333, 0.2379], ["H", 0.1667, 0.6667, 0.2617], ["H", 0.3333, 0.0, 0.2617], ["H", 0.1667, 0.1667, 0.2617], ["H", 0.3333, 0.5, 0.2617], ["H", 0.5, 0.8333, 0.2617], ["H", 0.5, 0.3333, 0.2617], ["H", 0.6667, 0.6667, 0.2617], ["H", 0.8333, 0.0, 0.2617], ["H", 0.6667, 0.1667, 0.2617], ["H", 0.8333, 0.5, 0.2617], ["H", 0.0, 0.8333, 0.2617], ["H", 0.0, 0.3333, 0.2617], ["O", 0.1539, 0.1013, 0.7625], ["Mg", 0.3427, 0.4999, 0.6731], ["Mg", 0.33, 0.0025, 0.9391], ["Mg", 0.175, 0.9221, 0.7652], ["Mg", 0.9921, 0.3264, 0.6712], ["O", 0.502, 0.004, 0.6458], ["O", 0.5286, 0.3561, 0.7548], ["O", 0.9881, 0.1873, 0.9156], ["Y", 0.9597, 0.997, 0.7341], ["O", 0.6921, 0.6702, 0.7551], ["O", 0.1675, 0.3315, 0.6465], ["Mg", 0.8248, 0.4871, 0.6721], ["Y", 0.4195, 0.2277, 0.8753], ["O", 0.6672, 0.0289, 0.9118], ["Mg", 0.5206, 0.5158, 0.7305], ["Mg", 0.1752, 0.177, 0.6724], ["Mg", 0.8206, 0.9967, 0.6707], ["O", 0.5061, 0.6522, 0.6985], ["O", 0.8303, 0.1864, 0.9632], ["Mg", 0.179, 0.6762, 0.9414], ["O", 0.6628, 0.9984, 0.6941], ["O", 0.6848, 0.8558, 0.9636], ["O", 0.1839, 0.3312, 0.8494], ["O", 0.9961, 0.0143, 0.9627], ["O", 0.9116, 0.3852, 0.8666], ["Mg", 0.1039, 0.5666, 0.8794], ["O", 0.1627, 0.5144, 0.915], ["O", 0.1771, 0.0691, 0.896], ["O", 0.8225, 0.5367, 0.8047], ["O", 0.5297, 0.2026, 0.6973], ["O", 0.6709, 0.8293, 0.6453], ["Mg", 0.8366, 0.7139, 0.788], ["O", 0.3691, 0.2177, 0.8175], ["Mg", 0.6603, 0.8199, 0.7745], ["O", 0.9578, 0.2035, 0.8006], ["O", 0.9976, 0.0189, 0.6456], ["O", 0.3457, 0.675, 0.9633], ["O", 0.6551, 0.3326, 0.963], ["Y", 0.4522, 0.8764, 0.8817], ["Y", 0.3479, 0.0034, 0.6897], ["Mg", 0.4933, 0.3391, 0.9399], ["O", 0.9792, 0.6581, 0.6975], ["Mg", 0.5034, 0.3394, 0.6722], ["Mg", 0.3495, 0.1968, 0.7378], ["Mg", 0.8318, 0.1826, 0.8883], ["O", 0.58, 0.0727, 0.7986], ["O", 0.4963, 0.1793, 0.9153], ["O", 0.8239, 0.322, 0.6935], ["Mg", 0.6663, 0.3358, 0.7265], ["O", 0.9833, 0.7502, 0.7578], ["O", 0.3774, 0.3799, 0.9046], ["Mg", 0.7697, 0.1589, 0.7813], ["Mg", 0.8048, 0.1673, 0.7208], ["O", 0.8119, 0.3152, 0.7532], ["O", 0.3626, 0.0009, 0.8589], ["Mg", 0.5297, 0.8215, 0.7209], ["O", 0.7728, 0.0128, 0.7525], ["O", 0.2753, 0.8373, 0.9105], ["O", 0.3328, 0.1698, 0.6474], ["Y", 0.5642, 0.4196, 0.8047], ["Mg", 0.4079, 0.0568, 0.818], ["Mg", 0.1796, 0.3452, 0.7237], ["Mg", 0.6656, 0.1698, 0.6691], ["Mg", 0.3323, 0.5921, 0.7847], ["O", 0.4935, 0.9925, 0.9633], ["O", 0.7841, 0.8365, 0.8071], ["O", 0.9006, 0.1093, 0.8583], ["O", 0.8174, 0.6524, 0.6453], ["O", 0.1468, 0.0129, 0.6995], ["O", 0.6643, 0.3359, 0.6452], ["Y", 0.9664, 0.5277, 0.7714], ["Mg", 0.6424, 0.1639, 0.9409], ["O", 0.3005, 0.6769, 0.855], ["O", 0.4267, 0.5171, 0.8141], ["O", 0.3395, 0.6614, 0.6456], ["O", 0.9952, 0.4953, 0.6457], ["O", 0.1787, 0.3385, 0.9629], ["Y", 0.3846, 0.5297, 0.8644], ["Mg", 0.0255, 0.3561, 0.9414], ["O", 0.0108, 0.5108, 0.9635], ["O", 0.265, 0.8784, 0.7977], ["O", 0.1823, 0.8341, 0.6465], ["O", 0.5, 0.4976, 0.6465], ["Mg", 0.8359, 0.0256, 0.9405], ["O", 0.4724, 0.7028, 0.9047], ["Mg", 0.0839, 0.1725, 0.8794], ["O", 0.1734, 0.8381, 0.9636], ["Mg", 0.8657, 0.0189, 0.8223], ["O", 0.834, 0.1638, 0.6455], ["O", 0.1341, 0.5522, 0.7996], ["O", 0.9915, 0.1716, 0.7038], ["Mg", 0.9963, 0.3136, 0.8375], ["O", 0.4664, 0.7728, 0.7629], ["Mg", 0.1545, 0.1624, 0.9372], ["Mg", 0.6602, 0.6623, 0.6726], ["Y", 0.0004, 0.8378, 0.6697], ["O", 0.0417, 0.6964, 0.8594], ["Y", 0.2094, 0.2755, 0.7991], ["Mg", 0.835, 0.5119, 0.8502], ["O", 0.3221, 0.1652, 0.9623], ["O", 0.6753, 0.5055, 0.7001], ["O", 0.4919, 0.4989, 0.9623], ["O", 0.3667, 0.8158, 0.6977], ["Mg", 0.348, 0.5198, 0.933], ["Mg", 0.5216, 0.8294, 0.9412], ["Mg", 0.1867, 0.7223, 0.8265], ["Y", 0.1661, 0.6509, 0.6797], ["Mg", 0.5066, 0.8375, 0.6654], ["O", 0.1639, 0.4689, 0.6958], ["Mg", 0.4351, 0.9353, 0.7703], ["Mg", 0.8299, 0.6726, 0.7239], ["O", 0.2736, 0.4193, 0.7606], ["Mg", 0.1679, 0.8899, 0.8804], ["O", 0.3504, 0.0097, 0.7408], ["O", 0.6166, 0.4162, 0.8531], ["O", 0.3351, 0.3282, 0.7013], ["O", 0.8322, 0.8347, 0.6981]]}, "structure_after_r2scan": {"lattice_angstrom": [[9.228, 5.328, 0.0], [-9.228, 5.328, 0.0], [0.0, 0.0, 44.979]], "sites_fractional": [["Si", 0.9973, 0.4958, 0.6092], ["Si", 0.1706, 0.8314, 0.6098], ["Si", 0.9985, 0.0025, 0.609], ["Si", 0.1656, 0.3304, 0.6099], ["Si", 0.3323, 0.6615, 0.6091], ["Si", 0.3321, 0.1642, 0.6106], ["Si", 0.4979, 0.4958, 0.6097], ["Si", 0.6663, 0.8295, 0.6087], ["Si", 0.4987, 0.999, 0.6094], ["Si", 0.6645, 0.3311, 0.6091], ["Si", 0.8275, 0.6597, 0.6089], ["Si", 0.8319, 0.1638, 0.6091], ["C", 0.1658, 0.6635, 0.5957], ["C", 0.3328, 0.9989, 0.5957], ["C", 0.1666, 0.1651, 0.5956], ["C", 0.332, 0.4961, 0.5954], ["C", 0.499, 0.8311, 0.5957], ["C", 0.4978, 0.3303, 0.5956], ["C", 0.664, 0.6628, 0.5951], ["C", 0.8314, 0.9975, 0.595], ["C", 0.6657, 0.1648, 0.5954], ["C", 0.8321, 0.4971, 0.5951], ["C", 0.9994, 0.8316, 0.5973], ["C", 0.9993, 0.3306, 0.5955], ["Si", 0.1665, 0.6661, 0.5535], ["Si", 0.3333, 0.0001, 0.5536], ["Si", 0.1669, 0.1666, 0.5536], ["Si", 0.333, 0.499, 0.5535], ["Si", 0.4998, 0.833, 0.5535], ["Si", 0.4992, 0.3326, 0.5536], ["Si", 0.6658, 0.6656, 0.5532], ["Si", 0.8329, 0.9997, 0.5532], ["Si", 0.6665, 0.1664, 0.5535], ["Si", 0.833, 0.4993, 0.5533], ["Si", 0.0001, 0.8331, 0.554], ["Si", 1.0, 0.3329, 0.5535], ["C", 0.1667, 0.5, 0.5394], ["C", 0.3333, 0.8333, 0.5394], ["C", 0.1667, 1.0, 0.5394], ["C", 0.3333, 0.3333, 0.5394], ["C", 0.5, 0.6667, 0.5394], ["C", 0.5, 0.1667, 0.5394], ["C", 0.6667, 0.5, 0.5394], ["C", 0.8333, 0.8333, 0.5394], ["C", 0.6667, 1.0, 0.5394], ["C", 0.8333, 0.3333, 0.5394], ["C", 0.0, 0.6667, 0.5394], ["C", 0.0, 0.1667, 0.5394], ["Si", 0.1667, 0.5, 0.4973], ["Si", 0.3333, 0.8333, 0.4973], ["Si", 0.1667, 1.0, 0.4973], ["Si", 0.3333, 0.3333, 0.4973], ["Si", 0.5, 0.6667, 0.4973], ["Si", 0.5, 0.1667, 0.4973], ["Si", 0.6667, 0.5, 0.4973], ["Si", 0.8333, 0.8333, 0.4973], ["Si", 0.6667, 1.0, 0.4973], ["Si", 0.8333, 0.3333, 0.4973], ["Si", 0.0, 0.6667, 0.4973], ["Si", 0.0, 0.1667, 0.4973], ["C", 0.1667, 0.6667, 0.4833], ["C", 0.3333, 0.0, 0.4833], ["C", 0.1667, 0.1667, 0.4833], ["C", 0.3333, 0.5, 0.4833], ["C", 0.5, 0.8333, 0.4833], ["C", 0.5, 0.3333, 0.4833], ["C", 0.6667, 0.6667, 0.4833], ["C", 0.8333, 0.0, 0.4833], ["C", 0.6667, 0.1667, 0.4833], ["C", 0.8333, 0.5, 0.4833], ["C", 0.0, 0.8333, 0.4833], ["C", 0.0, 0.3333, 0.4833], ["Si", 0.1667, 0.6667, 0.4413], ["Si", 0.3333, 0.0, 0.4413], ["Si", 0.1667, 0.1667, 0.4413], ["Si", 0.3333, 0.5, 0.4413], ["Si", 0.5, 0.8333, 0.4413], ["Si", 0.5, 0.3333, 0.4413], ["Si", 0.6667, 0.6667, 0.4413], ["Si", 0.8333, 0.0, 0.4413], ["Si", 0.6667, 0.1667, 0.4413], ["Si", 0.8333, 0.5, 0.4413], ["Si", 0.0, 0.8333, 0.4413], ["Si", 0.0, 0.3333, 0.4413], ["C", 1.0, 0.5, 0.4275], ["C", 0.1667, 0.8333, 0.4275], ["C", 0.0, 0.0, 0.4275], ["C", 0.1667, 0.3333, 0.4275], ["C", 0.3333, 0.6667, 0.4275], ["C", 0.3333, 0.1667, 0.4275], ["C", 0.5, 0.5, 0.4275], ["C", 0.6667, 0.8333, 0.4275], ["C", 0.5, 1.0, 0.4275], ["C", 0.6667, 0.3333, 0.4275], ["C", 0.8333, 0.6667, 0.4275], ["C", 0.8333, 0.1667, 0.4275], ["Si", 1.0, 0.5, 0.3854], ["Si", 0.1667, 0.8333, 0.3854], ["Si", 0.0, 0.0, 0.3854], ["Si", 0.1667, 0.3333, 0.3854], ["Si", 0.3333, 0.6667, 0.3854], ["Si", 0.3333, 0.1667, 0.3854], ["Si", 0.5, 0.5, 0.3854], ["Si", 0.6667, 0.8333, 0.3854], ["Si", 0.5, 1.0, 0.3854], ["Si", 0.6667, 0.3333, 0.3854], ["Si", 0.8333, 0.6667, 0.3854], ["Si", 0.8333, 0.1667, 0.3854], ["C", 0.1667, 0.6667, 0.3713], ["C", 0.3333, 0.0, 0.3713], ["C", 0.1667, 0.1667, 0.3713], ["C", 0.3333, 0.5, 0.3713], ["C", 0.5, 0.8333, 0.3713], ["C", 0.5, 0.3333, 0.3713], ["C", 0.6667, 0.6667, 0.3713], ["C", 0.8333, 0.0, 0.3713], ["C", 0.6667, 0.1667, 0.3713], ["C", 0.8333, 0.5, 0.3713], ["C", 0.0, 0.8333, 0.3713], ["C", 0.0, 0.3333, 0.3713], ["H", 0.1667, 0.6667, 0.3475], ["H", 0.3333, 0.0, 0.3475], ["H", 0.1667, 0.1667, 0.3475], ["H", 0.3333, 0.5, 0.3475], ["H", 0.5, 0.8333, 0.3475], ["H", 0.5, 0.3333, 0.3475], ["H", 0.6667, 0.6667, 0.3475], ["H", 0.8333, 0.0, 0.3475], ["H", 0.6667, 0.1667, 0.3475], ["H", 0.8333, 0.5, 0.3475], ["H", 0.0, 0.8333, 0.3475], ["H", 0.0, 0.3333, 0.3475], ["Si", 0.0041, 0.5037, 0.9993], ["Si", 0.1689, 0.8345, 0.9992], ["Si", 0.999, 0.0049, 0.9988], ["Si", 0.1701, 0.3355, 0.9994], ["Si", 0.3364, 0.6684, 0.9999], ["Si", 0.3307, 0.1667, 0.9993], ["Si", 0.4972, 0.4993, 0.9983], ["Si", 0.6715, 0.8405, 0.9995], ["Si", 0.4984, 0.9991, 1.0], ["Si", 0.6627, 0.3332, 0.999], ["Si", 0.8337, 0.6681, 0.007], ["Si", 0.8331, 0.1727, 0.9998], ["C", 0.1689, 0.6691, 0.0139], ["C", 0.3331, 0.0017, 0.0137], ["C", 0.1663, 0.1674, 0.0138], ["C", 0.3346, 0.5019, 0.0139], ["C", 0.5023, 0.8348, 0.014], ["C", 0.4983, 0.3344, 0.0134], ["C", 0.6659, 0.6683, 0.0129], ["C", 0.8349, 0.0051, 0.0139], ["C", 0.6652, 0.1682, 0.0137], ["C", 0.8334, 0.5001, 0.0132], ["C", 0.0009, 0.8365, 0.0131], ["C", 0.002, 0.3362, 0.0135], ["Si", 0.1677, 0.6669, 0.0556], ["Si", 0.3337, 0.0004, 0.0556], ["Si", 0.1665, 0.167, 0.0556], ["Si", 0.3331, 0.4998, 0.0556], ["Si", 0.5005, 0.8339, 0.0557], ["Si", 0.4988, 0.3328, 0.0554], ["Si", 0.6656, 0.6666, 0.0562], ["Si", 0.8337, 0.0017, 0.0557], ["Si", 0.6658, 0.1664, 0.0556], ["Si", 0.8332, 0.4992, 0.0563], ["Si", 0.0008, 0.8345, 0.0563], ["Si", 0.0009, 0.3338, 0.0555], ["C", 0.1667, 0.5, 0.0699], ["C", 0.3333, 0.8333, 0.0699], ["C", 0.1667, 1.0, 0.0699], ["C", 0.3333, 0.3333, 0.0699], ["C", 0.5, 0.6667, 0.0699], ["C", 0.5, 0.1667, 0.0699], ["C", 0.6667, 0.5, 0.0699], ["C", 0.8333, 0.8333, 0.0699], ["C", 0.6667, 1.0, 0.0699], ["C", 0.8333, 0.3333, 0.0699], ["C", 0.0, 0.6667, 0.0699], ["C", 0.0, 0.1667, 0.0699], ["Si", 0.1667, 0.5, 0.112], ["Si", 0.3333, 0.8333, 0.112], ["Si", 0.1667, 1.0, 0.112], ["Si", 0.3333, 0.3333, 0.112], ["Si", 0.5, 0.6667, 0.112], ["Si", 0.5, 0.1667, 0.112], ["Si", 0.6667, 0.5, 0.112], ["Si", 0.8333, 0.8333, 0.112], ["Si", 0.6667, 1.0, 0.112], ["Si", 0.8333, 0.3333, 0.112], ["Si", 0.0, 0.6667, 0.112], ["Si", 0.0, 0.1667, 0.112], ["C", 0.1667, 0.6667, 0.126], ["C", 0.3333, 0.0, 0.126], ["C", 0.1667, 0.1667, 0.126], ["C", 0.3333, 0.5, 0.126], ["C", 0.5, 0.8333, 0.126], ["C", 0.5, 0.3333, 0.126], ["C", 0.6667, 0.6667, 0.126], ["C", 0.8333, 0.0, 0.126], ["C", 0.6667, 0.1667, 0.126], ["C", 0.8333, 0.5, 0.126], ["C", 0.0, 0.8333, 0.126], ["C", 0.0, 0.3333, 0.126], ["Si", 0.1667, 0.6667, 0.1679], ["Si", 0.3333, 0.0, 0.1679], ["Si", 0.1667, 0.1667, 0.1679], ["Si", 0.3333, 0.5, 0.1679], ["Si", 0.5, 0.8333, 0.1679], ["Si", 0.5, 0.3333, 0.1679], ["Si", 0.6667, 0.6667, 0.1679], ["Si", 0.8333, 0.0, 0.1679], ["Si", 0.6667, 0.1667, 0.1679], ["Si", 0.8333, 0.5, 0.1679], ["Si", 0.0, 0.8333, 0.1679], ["Si", 0.0, 0.3333, 0.1679], ["C", 1.0, 0.5, 0.1818], ["C", 0.1667, 0.8333, 0.1818], ["C", 0.0, 0.0, 0.1818], ["C", 0.1667, 0.3333, 0.1818], ["C", 0.3333, 0.6667, 0.1818], ["C", 0.3333, 0.1667, 0.1818], ["C", 0.5, 0.5, 0.1818], ["C", 0.6667, 0.8333, 0.1818], ["C", 0.5, 1.0, 0.1818], ["C", 0.6667, 0.3333, 0.1818], ["C", 0.8333, 0.6667, 0.1818], ["C", 0.8333, 0.1667, 0.1818], ["Si", 1.0, 0.5, 0.2239], ["Si", 0.1667, 0.8333, 0.2239], ["Si", 0.0, 0.0, 0.2239], ["Si", 0.1667, 0.3333, 0.2239], ["Si", 0.3333, 0.6667, 0.2239], ["Si", 0.3333, 0.1667, 0.2239], ["Si", 0.5, 0.5, 0.2239], ["Si", 0.6667, 0.8333, 0.2239], ["Si", 0.5, 1.0, 0.2239], ["Si", 0.6667, 0.3333, 0.2239], ["Si", 0.8333, 0.6667, 0.2239], ["Si", 0.8333, 0.1667, 0.2239], ["C", 0.1667, 0.6667, 0.2379], ["C", 0.3333, 0.0, 0.2379], ["C", 0.1667, 0.1667, 0.2379], ["C", 0.3333, 0.5, 0.2379], ["C", 0.5, 0.8333, 0.2379], ["C", 0.5, 0.3333, 0.2379], ["C", 0.6667, 0.6667, 0.2379], ["C", 0.8333, 0.0, 0.2379], ["C", 0.6667, 0.1667, 0.2379], ["C", 0.8333, 0.5, 0.2379], ["C", 0.0, 0.8333, 0.2379], ["C", 0.0, 0.3333, 0.2379], ["H", 0.1667, 0.6667, 0.2617], ["H", 0.3333, 0.0, 0.2617], ["H", 0.1667, 0.1667, 0.2617], ["H", 0.3333, 0.5, 0.2617], ["H", 0.5, 0.8333, 0.2617], ["H", 0.5, 0.3333, 0.2617], ["H", 0.6667, 0.6667, 0.2617], ["H", 0.8333, 0.0, 0.2617], ["H", 0.6667, 0.1667, 0.2617], ["H", 0.8333, 0.5, 0.2617], ["H", 0.0, 0.8333, 0.2617], ["H", 0.0, 0.3333, 0.2617], ["O", 0.1571, 0.0981, 0.7625], ["Mg", 0.3396, 0.4944, 0.6729], ["Mg", 0.33, 0.0008, 0.9389], ["Mg", 0.1756, 0.9171, 0.765], ["Mg", 0.9891, 0.3212, 0.6714], ["O", 0.4999, 0.9992, 0.6459], ["O", 0.5268, 0.3464, 0.755], ["O", 0.9892, 0.1833, 0.9156], ["Y", 0.9631, 0.9922, 0.7338], ["O", 0.6863, 0.6577, 0.7561], ["O", 0.165, 0.3279, 0.6466], ["Mg", 0.8219, 0.4817, 0.6722], ["Y", 0.4229, 0.2254, 0.8752], ["O", 0.667, 0.0246, 0.9117], ["Mg", 0.512, 0.5052, 0.7311], ["Mg", 0.1724, 0.1717, 0.672], ["Mg", 0.818, 0.9919, 0.671], ["O", 0.5028, 0.6448, 0.6987], ["O", 0.8303, 0.1834, 0.9632], ["Mg", 0.1791, 0.6733, 0.9414], ["O", 0.6595, 0.9923, 0.6946], ["O", 0.6825, 0.8526, 0.9636], ["O", 0.1878, 0.3247, 0.8496], ["O", 0.9954, 0.011, 0.9628], ["O", 0.9148, 0.3804, 0.8662], ["Mg", 0.1057, 0.5618, 0.8791], ["O", 0.1633, 0.5112, 0.915], ["O", 0.1794, 0.0638, 0.8969], ["O", 0.8245, 0.531, 0.8044], ["O", 0.5239, 0.1963, 0.6975], ["O", 0.6689, 0.8256, 0.6455], ["Mg", 0.8365, 0.7077, 0.788], ["O", 0.3719, 0.2145, 0.818], ["Mg", 0.6615, 0.8145, 0.7742], ["O", 0.964, 0.1997, 0.8004], ["O", 0.9951, 0.014, 0.6458], ["O", 0.3456, 0.6729, 0.9634], ["O", 0.6555, 0.3302, 0.9631], ["Y", 0.4549, 0.8703, 0.881], ["Y", 0.3449, 0.996, 0.689], ["Mg", 0.4938, 0.3365, 0.94], ["O", 0.9756, 0.6521, 0.6977], ["Mg", 0.5003, 0.334, 0.672], ["Mg", 0.3514, 0.1884, 0.7369], ["Mg", 0.8335, 0.1769, 0.888], ["O", 0.5818, 0.0665, 0.799], ["O", 0.4982, 0.1779, 0.9154], ["O", 0.82, 0.3154, 0.6941], ["Mg", 0.6657, 0.3294, 0.7261], ["O", 0.9821, 0.7474, 0.7574], ["O", 0.3772, 0.3758, 0.9046], ["Mg", 0.7725, 0.154, 0.7816], ["Mg", 0.8041, 0.1601, 0.721], ["O", 0.8119, 0.31, 0.7536], ["O", 0.3665, 0.9974, 0.8591], ["Mg", 0.5225, 0.812, 0.7208], ["O", 0.7768, 0.0083, 0.7529], ["O", 0.2808, 0.8346, 0.9106], ["O", 0.3303, 0.1652, 0.6472], ["Y", 0.5663, 0.4158, 0.8041], ["Mg", 0.4085, 0.0522, 0.8181], ["Mg", 0.1799, 0.3401, 0.7235], ["Mg", 0.663, 0.1645, 0.6692], ["Mg", 0.3356, 0.5886, 0.7845], ["O", 0.4937, 0.9914, 0.9633], ["O", 0.7849, 0.831, 0.8071], ["O", 0.9036, 0.1034, 0.8582], ["O", 0.8148, 0.6482, 0.6455], ["O", 0.1446, 0.0078, 0.6995], ["O", 0.662, 0.3309, 0.6454], ["Y", 0.9677, 0.5235, 0.7707], ["Mg", 0.6432, 0.1615, 0.9408], ["O", 0.302, 0.6712, 0.8548], ["O", 0.4279, 0.5125, 0.814], ["O", 0.3366, 0.6567, 0.6456], ["O", 0.9917, 0.4901, 0.6458], ["O", 0.1778, 0.336, 0.963], ["Y", 0.3873, 0.5241, 0.8643], ["Mg", 0.0256, 0.3533, 0.9412], ["O", 0.0108, 0.5081, 0.9635], ["O", 0.2654, 0.8743, 0.7978], ["O", 0.1797, 0.8301, 0.6467], ["O", 0.4973, 0.4935, 0.6464], ["Mg", 0.8355, 0.0219, 0.9407], ["O", 0.4738, 0.6981, 0.9048], ["Mg", 0.0861, 0.1667, 0.8796], ["O", 0.1731, 0.8355, 0.9635], ["Mg", 0.8729, 0.0146, 0.8219], ["O", 0.8311, 0.1595, 0.6456], ["O", 0.1362, 0.5475, 0.7988], ["O", 0.9903, 0.166, 0.7036], ["Mg", 0.0007, 0.3075, 0.8376], ["O", 0.4674, 0.7691, 0.7631], ["Mg", 0.1547, 0.1593, 0.9378], ["Mg", 0.6569, 0.6564, 0.6726], ["Y", 0.9971, 0.8319, 0.6698], ["O", 0.0444, 0.6925, 0.8593], ["Y", 0.2155, 0.2739, 0.7984], ["Mg", 0.8368, 0.5074, 0.8499], ["O", 0.3228, 0.1632, 0.9625], ["O", 0.6714, 0.4988, 0.6999], ["O", 0.4924, 0.4964, 0.9624], ["O", 0.3624, 0.8083, 0.6976], ["Mg", 0.3492, 0.5173, 0.9332], ["Mg", 0.5201, 0.8278, 0.9409], ["Mg", 0.1877, 0.7161, 0.8261], ["Y", 0.1625, 0.6448, 0.6795], ["Mg", 0.5039, 0.8318, 0.6654], ["O", 0.1603, 0.4638, 0.6963], ["Mg", 0.4365, 0.9313, 0.7705], ["Mg", 0.8235, 0.6651, 0.724], ["O", 0.2833, 0.4187, 0.7596], ["Mg", 0.1721, 0.8857, 0.8805], ["O", 0.3495, 0.0004, 0.7405], ["O", 0.6185, 0.4141, 0.853], ["O", 0.3326, 0.3225, 0.7009], ["O", 0.8299, 0.8287, 0.6985]]}, "definitions": "The barrier for holes is the channel's valence edge less the insulator's, and that for electrons is the insulator's conduction edge less the channel's. By our own rule, the glass's valence edge passes over one filled level for every 20 anions, which in oxides usually puts it 0.2 to 0.7 eV under the highest, and with nitrogen can put it further. Its conduction edge passes over up to as many empty levels that are spread over fewer than ten atoms.", "run_times": ["r²SCAN and HSE06 on the channel's crystal (8 atoms): 8 s on 16 vCPUs (Intel Xeon).", "melt, quench and vibrations of the glass with PET-MAD, 6 runs (126 atoms): 1,035 to 3,420 s each on 4 vCPUs (AMD EPYC, Intel Xeon).", "r²SCAN relaxation of the glass in the DFT code, 6 runs (126 atoms): 81 to 481 s each on 16 vCPUs (AMD EPYC, Intel Xeon).", "levels of the glass in the DFT code, once with HSE06 and twice with dielectric-dependent PBE0, 6 runs (126 atoms): 301 to 694 s each on 16 vCPUs (AMD EPYC, Intel Xeon).", "melt and quench of the insulator on the channel with PET-MAD, 10 runs (285 atoms): 640 to 1,549 s each on 16 vCPUs (AMD EPYC, Intel Xeon).", "r²SCAN relaxation of the stack in the DFT code, 10 runs (381 atoms): 188 to 906 s each on 16 vCPUs (Intel Xeon)."]}